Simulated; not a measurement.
{"formula": "YRhSi3", "space_group": "Cmmm", "property": "optical response and colour of a metal", "method": {"name": "r²SCAN", "program": "dft", "known_error": "In our tests on 21 metals, its reflectance near 633 nm missed the measured one by 4 percentage points in the median, but by 19 to 28 in copper, TiN and AuAl₂, and in an earlier test by 38 in VN."}, "notes": ["The spectrum is that of independent particles, without local fields or spin–orbit coupling. The free electrons' damping isn't calculated, but taken as 0.1 eV. The transitions between bands are smeared by 0.1 eV, and their lifetimes, which would smooth peaks and dips, are left out.", "A reflectance is a flat surface's at normal incidence, and the colour is that of its mirror reflection in daylight. They and ε are means over polarisations. The film is free-standing and has that mean ε, and the sunlight is AM1.5G. The sphere is far smaller than the wavelength, and a value for a range is a mean over photon energy.", "The lowest plasmon is taken as the first energy at which ε₁ rises through zero with an ε₂ under 2, or under 5 if that zero is sharp. The strongest peak of energy loss can lie far higher. Over 8 eV ε₁ often grazes zero, so the plasmon can be many eV wide, and another zero could have counted. Its energy hasn't been tested against measurement."], "caution": "The crystal's structure or ground state is in some doubt; see the notes after the results.", "structure": {"cell": {"a": 4.026, "b": 21.622, "c": 4.061}, "sites": [["Y", "4i", 0, 0.1707, 0], ["Rh", "4j", 0, 0.3905, 0.5], ["Si", "4i", 0, 0.4461, 0], ["Si", "4j", 0, 0.0539, 0.5], ["Si", "4j", 0, 0.2819, 0.5]], "relaxed_in": "r²SCAN", "starting_structure": "a calculated one from the Alexandria database"}, "values": {"unscreened_plasma_energy_of_free_electrons_eV": 4.0, "least_unscreened_plasma_energy_over_polarisations_eV": 2.91, "polarisation_of_plasmon_and_onset": "along a", "lowest_plasmon_eV": 17.55, "interband_onset_eV": null, "reflectance_percent": {"450 nm": 42, "550 nm": 42, "633 nm": 43, "650 nm": 44}, "permittivity_at_633_nm": {"ε1": 3.4, "ε2": 13}, "interband_ε2": {"0.5 eV": 51, "0.75 eV": 34, "1 eV": 23, "1.25 eV": 16, "1.5 eV": 15, "2 eV": 12, "3 eV": 13, "5 eV": 10}, "colour_CIELAB": {"L*": 71, "a*": 0, "b*": 0, "C*": 0}, "sunlight_absorbed_by_an_opaque_piece_percent": 49, "daylight_through_a_10_nm_film_percent": 34, "width_of_hyperbolic_range_eV": 0.0, "absorption_of_a_small_sphere_in_water_um2_per_um3": {"400 to 700 nm": 14, "700 to 1350 nm": 7.9}, "mean_interband_ε2_from_800_to_2500_nm": 26}, "ground_state": {"method": "r²SCAN", "program": "dft", "energy_above_hull_meV_per_atom": 43, "magnetic_order": "none"}, "notes_on_the_results": {"notes": ["The free electrons' plasma energy is 4.00 eV (4.6 along a, 2.9 along b and 4.3 along c). The plasmon is given for light polarised along a, where the crystal conducts best. That polarisation's ε₁ first rises through zero at 2.00 eV, but with an ε₂ of 14 that is too damped to count as a plasmon. The lowest zero that is sharp, or has little loss, is the plasmon at 17.55 eV.", "For light polarised along a, the ε₂ of the transitions between bands is already over 1 at 0.3 eV, the lowest energy that is looked at, so no onset is given. A clear window, in which it stays under 1 just above the plasmon, is looked for only where the plasmon lies under 5 eV.", "At 633 nm, by axis, ε is −0.32 + 14i along a, 7.0 + 11i along b and 3.4 + 13i along c. Depending on the polarisation, it reflects 48% along a, 38% along b and 43% along c, a contrast of 10 points.", "The absorption of a small sphere of it in water has no strong, clear peak between 0.5 and 5 eV, but rises to 46 μm² per μm³ by 5 eV. The sphere's plasmon needs ε₁ near −3.5 and a small ε₂.", "From 4.68 eV to 6.43 eV, ε₁ is negative for one polarisation and positive for another, and that is the widest of several such stretches. But to count as hyperbolic it has to be larger in size than ε₂ in both, and no such range is 0.05 eV wide. Within that stretch it comes nearest at 5.18 eV, where ε is −0.53 + 9.2i along a, −1.6 + 12i along b and 1.1 + 9.2i along c.", "The remaining notes are on the crystal's structure and ground state.", "Another structure of this formula, one built by analogy with a form of TbRhSi₃, in space group I4mm, lies 29 meV per atom below the crystal."]}, "run_times": {"this_property": ["r²SCAN single point with independent-particle optics (10 atoms, 432 k-points, 115 bands, k·p interpolation between the k-points): 3.1 min on 4 vCPUs (Intel Xeon)."]}}